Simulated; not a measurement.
{"formula": "Y3Al5O12", "space_group": "Ia-3d", "property": "the gap and the moments in a hybrid functional", "method": {"name": "a hybrid functional, starting from the crystal as relaxed in r²SCAN", "program": "dft", "settings": {"hybrid": "B3LYP"}, "run_in": "B3LYP", "as_run": ["The DFT code calculated the crystal as relaxed in r²SCAN, with no atom moved, in B3LYP, which has 20% exact exchange at every range, with parameters fitted to molecules."], "in_general": "Bands and any moments are made self-consistent in the hybrid from the ground state's magnetic order, with atoms held and without spin–orbit coupling. The less a crystal screens, the more exact exchange it needs. In our tests against 125 nonmagnetic solids' measured gaps, HSE06 was mostly nearer where PBE0 gave under 5 eV, which averaged 0.5 too wide. PBE0 was nearer above. Beyond 6.5 eV both fell short. The DFT code gives the levels and the moments, and our own scripts find the band edges among them."}, "notes": ["The DFT code calculated the crystal as relaxed in r²SCAN, with no atom moved, in B3LYP, which has 20% exact exchange at every range, with parameters fitted to molecules."], "values": {"band_gap_by_B3LYP_in_eV": 6.64}, "structure": {"cell": {"a": 12.01}, "sites": [["Y", "24c", 0.125, 0, 0.25], ["Al", "16a", 0, 0, 0], ["Al", "24d", 0.375, 0, 0.25], ["O", "96h", 0.0307, 0.0504, 0.6489]], "relaxed_in": "r²SCAN", "starting_structure": "a measured one from the Crystallography Open Database"}, "notes_on_the_results": {"notes": ["Band gap (B3LYP): 6.64 eV, direct, at Γ. r²SCAN's own gap is 5.10 eV, and direct."]}, "run_times": {"this_calculation": ["B3LYP single point with band energies (80 atoms, 2×2×2 k-mesh, bands at 1 k-point): 38 s on 32 vCPUs (AMD EPYC)."]}}